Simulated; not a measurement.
{"formula": "Y5Sn2Si2", "space_group": "Cmce", "property": "Bader charges", "method": {"name": "r²SCAN, with Bader's analysis of the density", "program": "our DFT code", "known_error": "In our tests on over 100 crystals, our DFT code's and VASP's mean charges of an element differed by 0.01 e in the median, and by about 0.3 e at most, in perchlorates, where our DFT code's match a calculation with all the electrons."}, "notes": ["Sites are numbered by element in the order of the structure's list, and are given only where an element's atoms differ by 0.05 e or more.", "A Bader charge is not an oxidation state: in a salt it's usually smaller, and in an alloy it also counts how the atoms share the space.", "Our own script averages the atoms' charges, and gives any maximum of the density on a bond between two like atoms of a non-metal or metalloid to those atoms.", "Electrons between the atoms, as in an electride, count as an atom's unless the density has a maximum there.", "The values leave out spin–orbit coupling."], "values": {"mean_charges_e": {"Y": 1.57, "Sn": -1.92, "Si": -2.01}, "charges_of_unlike_sites_e": {"Y1": 1.49, "Y2": 1.59}, "mean_basin_volumes_Å3": {"Y": 17.4, "Sn": 41.8, "Si": 32.1}}, "structure": {"cell": {"a": 15.234, "b": 7.865, "c": 7.833}, "sites": [["Y", "4a", 0, 0, 0], ["Y", "16g", 0.1289, 0.1723, 0.3286], ["Sn", "8d", 0.2096, 0, 0], ["Si", "8f", 0, 0.1244, 0.6245]], "relaxed_in": "r²SCAN", "starting_structure": "a calculated one from the Alexandria database"}, "ground_state": {"method": "r²SCAN", "program": "our DFT code", "energy_above_hull_meV_per_atom": 33, "magnetic_order": "none"}, "run_times": {"this_property": ["Our DFT code, r²SCAN single point with Bader charges (18 atoms, 200 k-points): 19 s on 16 vCPUs (AMD EPYC)."]}}